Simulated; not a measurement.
{"material": "amorphous SiO₂/largely crystalline HfO₂ with an oxide layer of 50% Ga and 50% Po", "family": "dipole layers between amorphous silica and largely crystalline hafnia", "design": {"dopant": "Ga", "codopant": "Po", "share": 50}, "added_cations_1e14_per_cm2": {"Ga": 3.63, "Po": 3.63}, "method": "Learned potentials made this structure. NEP89 quenched the two films, and PET-MAD relaxed them, and then, with every mass set to 25 u, melted the middle of the stack at 5000 K, held it at 3200 K for 4.5 ps, cooled it to 1400 K in 9 ps and then to 100 K, and relaxed it. r²SCAN at 500 eV (PAW, Γ point, dipole correction) then relaxed it for up to 12 steps, towards 0.12 eV/Å. Atoms tagged 0 stayed where the potentials put them, and those tagged 2 moved as one body. The undoped stacks' and crystalline oxides' values were calculated beforehand in the DFT code, with the same PAW files. A threshold shift is the vacuum step of a blank, which is the same stack with a layer of HfO₂, less this stack's.", "check_against_measurements": "This method missed its check: for six elements, differences between mean shifts were 0.32 V off, where 0.25 was allowed and predicting no change gives 0.44. That supports a large change's direction, and not its size. The other quantities are unchecked. No measured shift was compared for Ga. No measured shift was compared for Po.", "limits": "There is no silicon channel, gate metal or fixed charge, and the layer was put at the interface by hand. The potentials have no explicit long-range electrostatics. PET-MAD's energies favour large dipoles more than r²SCAN's do, so it probably exaggerates differences between layers. The slab's free faces can set its gap. The melt's height is fixed by an assumed volume for each oxide, which the added thickness mostly repeats.", "note": "This is one small glass. Its step scatters from glass to glass by 0.6 to 1.2 V, depending on the layer, so only the mean of many is a prediction. A state's shares are as the DFT code divides it among the atoms, and another division would give other shares.", "zero_of_the_shifts": "The blank only adds HfO₂ to HfO₂, which should shift nothing, yet its vacuum step lies 0.26 ± 0.05 V from that of the stack with no layer, for an unknown cause. So the zero of these shifts is unsure by about that much, and those from the blank were mostly more negative than the measured ones.", "threshold_shift_of_all_cells_V": {"mean": -0.516, "standard_error": 0.066, "cells": 127, "mean_from_the_stack_with_no_layer": -0.252}, "r2SCAN": {"vacuum_step_hafnia_less_silica_eV": -0.625, "slab_gap_eV": 2.307, "highest_filled_state_shares": {"O": 0.95, "Si": 0.0, "Hf": 0.05, "Po": 0.0, "Ga": 0.0}, "lowest_empty_state_shares": {"O": 0.48, "Si": 0.03, "Hf": 0.01, "Po": 0.45, "Ga": 0.02}, "threshold_shift_V": -0.992, "largest_force_left_eV_per_angstrom": 0.115, "dopants": {"Ga": {"effective_coordination_number": 4.12, "oxygen_bond_angstrom": 1.856, "share_of_its_oxygens_on_Si": 0.56, "share_of_its_oxygens_on_Hf": 0.5}, "Po": {"effective_coordination_number": 3.33, "oxygen_bond_angstrom": 2.069, "share_of_its_oxygens_on_Si": 0.2, "share_of_its_oxygens_on_Hf": 0.8}}, "Si_O_Si_bridges": 41, "oxygens_on_one_Si": 14, "O_O_bonds": 0}, "structure_from_the_learned_potentials": {"cell_angstrom": [10.5, 10.5, 29.0], "elements": "O O O O Si O Si O O O O O Si O O Si Si Si O Si Si O O O Si O Si O O Si O O O Si O O O O O Si Si O O Si O O O O O Si Si O O O O O O Si Si O Si O O O Si Si O O Si O O Si O O Hf Hf O O O O O O O O O Hf Hf O Hf O Hf Hf Hf Hf O O Hf O Hf O O O O O O O O Hf Hf O Hf Hf Hf O O O Hf O O O O O O Hf O Hf O O O O O O Hf Hf O O O Hf O O O O Hf Hf O O O Po O O Ga O Po O O Po Ga O O O Ga O Ga O Po O", "tags": "1011000011011110101110010000111011011111000100010111010000001110010100101121121211222112121112222122121112122222112222212112111112122121111222121111111111111111111111", "positions_angstrom": [[3.764, 7.74, 10.76], [8.443, 6.073, 7.918], [2.862, 10.498, 15.453], [5.785, 0.407, 12.333], [9.724, 2.888, 8.399], [2.887, 0.908, 8.103], [4.263, 3.494, 7.071], [10.034, 6.24, 5.908], [0.75, 9.502, 10.15], [2.684, 9.903, 11.688], [4.219, 4.968, 6.404], [8.938, 6.424, 10.457], [3.268, 1.858, 9.388], [4.494, 5.284, 10.6], [10.332, 5.294, 12.341], [7.697, 0.242, 5.929], [1.455, 0.187, 11.03], [8.454, 5.959, 6.284], [7.008, 1.743, 10.704], [4.207, 0.661, 14.753], [4.407, 4.686, 12.103], [3.634, 6.554, 8.266], [2.22, 6.694, 6.102], [0.391, 0.612, 12.233], [1.938, 1.7, 7.017], [7.77, 4.581, 5.694], [6.352, 8.117, 6.188], [4.83, 7.526, 6.044], [7.711, 4.179, 9.971], [7.035, 0.214, 11.304], [8.806, 2.914, 12.171], [3.028, 2.708, 6.315], [8.921, 8.798, 9.049], [8.744, 5.319, 9.33], [8.655, 2.882, 7.212], [9.296, 2.017, 9.686], [5.216, 5.648, 13.17], [5.032, 3.185, 12.234], [1.879, 1.611, 10.324], [8.206, 2.77, 10.651], [7.491, 9.409, 8.572], [9.236, 10.458, 5.485], [0.541, 7.594, 8.003], [3.08, 8.371, 12.12], [6.641, 9.567, 5.456], [3.904, 3.24, 8.664], [10.012, 4.357, 9.034], [6.767, 9.798, 9.98], [6.643, 8.289, 7.771], [3.458, 6.38, 9.885], [6.555, 6.206, 13.924], [3.935, 8.481, 13.478], [7.672, 0.173, 7.563], [4.971, 2.009, 15.292], [0.144, 10.117, 7.77], [0.609, 8.67, 5.601], [5.844, 3.1, 6.9], [0.024, 8.908, 8.851], [0.727, 7.261, 6.402], [7.322, 1.73, 5.377], [9.2, 6.52, 12.063], [3.68, 1.239, 13.304], [1.963, 5.859, 10.171], [1.306, 0.767, 5.845], [0.179, 10.134, 6.14], [4.703, 1.587, 12.063], [0.671, 2.4, 7.818], [7.019, 5.02, 14.945], [3.73, 6.478, 6.669], [7.495, 7.1, 5.642], [4.325, 1.399, 10.495], [7.357, 3.101, 6.283], [1.78, 4.513, 16.453], [2.749, 7.043, 18.818], [7.427, 7.174, 23.195], [1.77, 5.244, 18.354], [9.74, 7.968, 12.35], [8.575, 1.925, 23.623], [9.582, 3.563, 14.725], [8.901, 3.676, 21.81], [6.765, 6.964, 18.339], [4.89, 8.353, 17.179], [3.325, 5.421, 23.621], [0.927, 3.672, 21.617], [0.888, 8.924, 23.576], [6.743, 8.843, 16.384], [0.06, 3.123, 16.624], [8.576, 8.923, 23.623], [6.102, 0.378, 19.523], [6.176, 3.677, 21.611], [3.702, 8.381, 15.451], [9.186, 0.121, 18.765], [1.313, 8.577, 18.594], [7.427, 3.675, 23.197], [3.331, 8.928, 23.62], [6.134, 8.926, 23.565], [4.767, 8.927, 22.09], [4.876, 5.487, 19.902], [10.018, 8.925, 22.101], [3.33, 1.925, 23.619], [10.263, 1.653, 19.874], [3.646, 3.675, 21.802], [4.746, 1.903, 19.987], [5.033, 9.096, 19.929], [3.663, 6.361, 15.608], [3.651, 7.175, 21.81], [7.396, 9.761, 18.369], [4.766, 1.927, 22.09], [7.43, 0.173, 23.196], [0.886, 1.926, 23.578], [10.018, 1.926, 22.102], [2.18, 3.673, 23.2], [4.946, 7.341, 19.033], [1.864, 8.336, 16.461], [8.899, 7.178, 21.805], [6.13, 5.426, 23.567], [2.18, 7.175, 23.201], [6.177, 7.173, 21.609], [0.929, 7.178, 21.616], [9.192, 5.339, 19.882], [3.65, 0.178, 21.803], [10.078, 6.408, 14.814], [2.992, 3.85, 18.946], [2.185, 0.174, 23.202], [7.799, 6.25, 12.853], [8.838, 3.326, 19.378], [0.036, 9.881, 17.295], [7.551, 0.184, 15.874], [0.161, 6.878, 17.92], [0.882, 5.429, 23.568], [2.333, 10.204, 19.011], [8.572, 5.428, 23.62], [4.764, 5.424, 22.092], [5.14, 3.704, 19.041], [6.134, 1.928, 23.564], [9.075, 4.778, 16.947], [7.814, 1.464, 19.766], [10.399, 7.953, 15.888], [10.144, 9.114, 19.742], [8.903, 0.175, 21.811], [0.929, 0.174, 21.621], [6.178, 0.174, 21.61], [8.613, 6.272, 18.228], [10.014, 5.428, 22.096], [5.777, 1.562, 17.834], [4.854, 4.237, 17.074], [7.124, 3.962, 18.682], [0.122, 2.829, 13.084], [2.85, 4.643, 12.669], [6.375, 7.559, 14.804], [9.79, 9.662, 12.9], [8.536, 7.848, 16.653], [6.891, 2.049, 16.248], [8.28, 10.344, 12.204], [0.668, 1.842, 15.021], [3.692, 4.404, 15.454], [8.801, 5.193, 15.131], [1.823, 7.482, 12.587], [1.412, 1.714, 17.413], [5.182, 9.93, 15.191], [1.064, 0.229, 15.881], [0.318, 3.862, 18.586], [1.563, 5.83, 11.94], [10.464, 9.571, 14.646], [1.913, 1.675, 19.433], [9.08, 2.034, 17.529]]}, "structure_after_r2SCAN": {"cell_angstrom": [10.5, 10.5, 29.0], "elements": "O O O O Si O Si O O O O O Si O O Si Si Si O Si Si O O O Si O Si O O Si O O O Si O O O O O Si Si O O Si O O O O O Si Si O O O O O O Si Si O Si O O O Si Si O O Si O O Si O O Hf Hf O O O O O O O O O Hf Hf O Hf O Hf Hf Hf Hf O O Hf O Hf O O O O O O O O Hf Hf O Hf Hf Hf O O O Hf O O O O O O Hf O Hf O O O O O O Hf Hf O O O Hf O O O O Hf Hf O O O Po O O Ga O Po O O Po Ga O O O Ga O Ga O Po O", "tags": "1011000011011110101110010000111011011111000100010111010000001110010100101121121211222112121112222122121112122222112222212112111112122121111222121111111111111111111111", "positions_angstrom": [[3.775, 7.81, 10.683], [8.443, 6.073, 7.918], [2.875, 10.563, 15.309], [5.769, 0.437, 12.308], [9.724, 2.888, 8.399], [2.887, 0.908, 8.103], [4.263, 3.494, 7.071], [10.034, 6.24, 5.908], [0.775, 9.517, 10.124], [2.701, 9.98, 11.616], [4.219, 4.968, 6.404], [8.896, 6.451, 10.401], [3.269, 1.87, 9.367], [4.494, 5.333, 10.55], [10.363, 5.353, 12.22], [7.697, 0.242, 5.929], [1.453, 0.233, 10.972], [8.454, 5.959, 6.284], [6.986, 1.742, 10.652], [4.234, 0.743, 14.666], [4.42, 4.712, 12.035], [3.634, 6.554, 8.266], [2.22, 6.694, 6.102], [0.369, 0.672, 12.135], [1.938, 1.7, 7.017], [7.77, 4.581, 5.694], [6.352, 8.117, 6.188], [4.83, 7.526, 6.044], [7.703, 4.173, 9.948], [7.01, 0.222, 11.275], [8.804, 2.902, 12.132], [3.028, 2.708, 6.315], [8.922, 8.811, 9.057], [8.735, 5.313, 9.312], [8.655, 2.882, 7.212], [9.299, 2.011, 9.679], [5.275, 5.63, 13.094], [5.036, 3.211, 12.136], [1.882, 1.68, 10.305], [8.19, 2.761, 10.622], [7.491, 9.409, 8.572], [9.236, 10.458, 5.485], [0.541, 7.594, 8.003], [3.144, 8.467, 12.049], [6.641, 9.567, 5.456], [3.904, 3.24, 8.664], [10.012, 4.357, 9.034], [6.744, 9.787, 9.97], [6.643, 8.289, 7.771], [3.454, 6.427, 9.865], [6.591, 6.242, 13.843], [4.085, 8.618, 13.326], [7.672, 0.173, 7.563], [5.028, 2.091, 15.154], [0.144, 10.117, 7.77], [0.609, 8.67, 5.601], [5.844, 3.1, 6.9], [0.024, 8.908, 8.851], [0.727, 7.261, 6.402], [7.322, 1.73, 5.377], [9.238, 6.58, 11.978], [3.656, 1.314, 13.222], [1.958, 5.937, 10.176], [1.306, 0.767, 5.845], [0.179, 10.134, 6.14], [4.698, 1.613, 12.0], [0.671, 2.4, 7.818], [7.104, 5.083, 14.863], [3.73, 6.478, 6.669], [7.495, 7.1, 5.642], [4.337, 1.379, 10.439], [7.357, 3.101, 6.283], [1.813, 4.616, 16.266], [2.785, 7.081, 18.636], [7.522, 7.272, 22.896], [1.807, 5.285, 18.204], [9.809, 8.032, 12.195], [8.67, 2.023, 23.324], [9.673, 3.678, 14.511], [8.996, 3.774, 21.511], [6.819, 7.206, 18.074], [4.864, 8.347, 16.994], [3.42, 5.519, 23.322], [1.022, 3.77, 21.318], [0.983, 9.022, 23.277], [6.787, 8.82, 16.289], [0.12, 3.206, 16.391], [8.671, 9.021, 23.324], [6.164, 0.51, 19.257], [6.271, 3.775, 21.311], [3.729, 8.459, 15.297], [9.257, 0.21, 18.57], [1.372, 8.627, 18.424], [7.522, 3.773, 22.898], [3.426, 9.026, 23.32], [6.23, 9.024, 23.265], [4.862, 9.025, 21.791], [4.966, 5.558, 19.629], [10.114, 9.023, 21.802], [3.425, 2.023, 23.32], [10.347, 1.721, 19.589], [3.741, 3.773, 21.503], [4.798, 2.002, 19.67], [5.088, 9.225, 19.645], [3.577, 6.45, 15.273], [3.746, 7.273, 21.511], [7.457, 9.889, 18.141], [4.861, 2.025, 21.79], [7.525, 0.272, 22.897], [0.981, 2.024, 23.279], [10.113, 2.024, 21.803], [2.275, 3.771, 22.901], [4.982, 7.428, 18.841], [1.909, 8.415, 16.32], [8.994, 7.276, 21.506], [6.225, 5.524, 23.268], [2.275, 7.273, 22.902], [6.272, 7.271, 21.309], [1.024, 7.276, 21.317], [9.386, 5.448, 19.636], [3.745, 0.276, 21.504], [10.2, 6.486, 14.6], [3.087, 3.884, 18.654], [2.28, 0.272, 22.902], [7.858, 6.33, 12.802], [8.909, 3.435, 19.149], [0.056, 9.967, 17.121], [7.649, 0.138, 15.64], [0.19, 6.973, 17.718], [0.977, 5.527, 23.269], [2.38, 10.295, 18.739], [8.668, 5.526, 23.32], [4.859, 5.522, 21.793], [5.267, 3.81, 18.73], [6.229, 2.026, 23.264], [9.221, 4.863, 16.73], [7.868, 1.631, 19.536], [10.468, 7.999, 15.727], [10.186, 9.188, 19.533], [8.998, 0.273, 21.511], [1.024, 0.272, 21.322], [6.273, 0.272, 21.311], [8.619, 6.311, 18.023], [10.109, 5.526, 21.796], [6.004, 1.825, 17.586], [4.909, 4.528, 16.862], [7.281, 4.3, 18.451], [0.173, 2.878, 12.906], [2.872, 4.691, 12.622], [6.354, 7.599, 14.683], [9.795, 9.711, 12.803], [8.589, 7.849, 16.414], [7.054, 2.009, 15.9], [8.255, 10.379, 12.184], [0.68, 1.896, 14.762], [3.709, 4.518, 15.287], [8.896, 5.306, 14.937], [1.909, 7.583, 12.605], [1.482, 1.789, 17.129], [5.2, 10.024, 15.154], [1.086, 0.308, 15.712], [0.398, 3.86, 18.372], [1.592, 5.945, 11.95], [10.517, 9.634, 14.506], [1.978, 1.746, 19.153], [9.094, 2.13, 17.25]]}, "run_times": ["melt and quench of 2 cells with the learned potential PET-MAD, 64 runs (166 atoms): 2,006 to 6,921 s each on 4 vCPUs (AMD EPYC, Intel Xeon).", "r²SCAN relaxation, 128 runs (166 atoms): 451 to 1,874 s each on 16 vCPUs (AMD EPYC, Intel Xeon).", "HSE06 single point, 4 runs (166 atoms): 658 to 1,834 s each on 16 vCPUs (AMD EPYC, Intel Xeon)."]}